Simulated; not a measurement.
{"formula": "La2Mg4IrPd", "space_group": "Amm2", "property": "surface energy and work function", "of": {"face": "(0 0 1)", "terminations": ["La, with 2 Mg at 1.00 Å and Ir at 1.73 Å beneath it as cut", "La, with 2 Mg at 0.97 Å and Pd at 1.67 Å beneath it as cut"]}, "method": {"name": "r²SCAN on a slab", "program": "dft", "known_error": "In our r²SCAN tests, work functions were 0.2 eV too low on average and up to 0.7 (37 faces of 16 crystals), and five elements' mean surface energies within 21% of measurement; compounds' are untested."}, "notes": ["The surface stress is rough: in our test on one face of a metal, it went from 0.8 to 1.9 N/m with the mesh and the thickness.", "The cut breaks 22.4 La–Mg (3.52 Å), 5.6 Mg–Mg (3.40 Å), 2.8 La–Ir (3.03 Å) and 2.8 La–Pd (2.97 Å) bonds per nm², for the two new faces together.", "The slab's two sides differ, so its energy and stress are their means, and any pair of numbers is in the order of the terminations.", "The slab is bare and stoichiometric. A learned potential (PET-OMat) chose its cut and starting positions, from which r²SCAN relaxed it, with its middle held. A reconstruction may have been missed, and no other thickness was tried.", "The values leave out spin–orbit coupling."], "values": {"mean_surface_energy_J_per_m2": 0.85, "work_function_eV": [2.7, 2.72], "mean_tensile_surface_stress_averaged_over_directions_N_per_m": 1.2, "outer_atoms_move_out_from_slab_middle_A": [{"La": 0.01}, {"La": 0.06}]}, "structure": {"cell": {"a": 8.404, "b": 4.247, "c": 10.45}, "sites": [["La", "2a", 0, 0, 0], ["La", "2b", 0.5, 0, 0.1242], ["Mg", "4c", 0.1908, 0, 0.7204], ["Mg", "4c", 0.3012, 0, 0.4076], ["Ir", "2a", 0, 0, 0.2901], ["Pd", "2b", 0.5, 0, 0.8401]], "relaxed_in": "r²SCAN", "starting_structure": "a calculated one from the Open Quantum Materials Database", "slab": {"atoms": 24, "thickness_A": 15.7, "surface_cell": {"a": 4.25, "b": 8.4, "gamma": 90.0}}}, "ground_state": {"method": "r²SCAN", "program": "dft", "energy_above_hull_meV_per_atom": 1, "magnetic_order": "none"}, "notes_on_the_results": {"notes": ["Another cut of this face gives 0.91 J/m², as the mean of its two sides."]}, "run_times": {"this_property": ["The learned potential PET-OMat, first guess at the structure, which DFT may not use (8 atoms): 8 s on 4 vCPUs (Intel Xeon).", "The learned potential PET-OMat, screening and relaxations of candidate slabs, 3 runs (at most 112 atoms): from 33 s (1 face) to 3.1 min (13 faces) on 16 vCPUs (AMD EPYC), summing to 4.4 min.", "r²SCAN relaxation in a fixed cell, 5 runs (cell with vacuum): from 37 s (16 atoms, 81 k-points, 4 steps) to 2.9 min (48 atoms, 27 k-points, 6 steps) on 16 vCPUs, summing to 7.7 min.", "r²SCAN single point, 10 runs: from 25 s (8 atoms, 1,183 k-points) to 3.0 min (32 atoms, 78 k-points, cell with vacuum) on 16 vCPUs (Intel Xeon), summing to 14 min.", "Together these used 7.1 vCPU-hours.", "These runs were for 5 cuts of its faces together."]}}